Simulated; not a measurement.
{"formula": "NaMo2O2(PO4)(P2O7)", "space_group": "P2_1/c", "property": "magnetic ordering temperature, exchange couplings and magnons", "method": {"name": "r²SCAN+U (U = 2.7 eV on Mo) fit to collinear orders' energies, with a classical Monte Carlo", "program": "The DFT code and UppASD 6.0.2", "known_error": "On oxides and fluorides with a U it was mostly too low, and came within a quarter of the measured ordering temperature for 7 of 9 in our first test but only 1 of 11 in a second, where it gave 0.1 to 2 times the measured one, and it was far too high for a ferromagnetic iodide."}, "notes": ["The couplings are from the energies of collinear orders, with the relaxed crystal held. 24 runs were made, in cells of up to 152 atoms. The k-meshes have 6 to 12 points.", "The Curie–Weiss temperature is much rougher than an ordering temperature, and can have the wrong sign where couplings compete.", "A coupling's neighbours are the number of such pairs that an atom of its first site has, on average.", "With the same couplings, quantum spins S would have mean-field and Curie–Weiss temperatures (S + 1)/S times as large as these classical ones.", "With a U the couplings and magnons may still be too strong. Classical spins order too low, which can hide that in the temperature.", "An element's sites are numbered as they come in the structure.", "The remaining notes are on the crystal's structure and ground state.", "The gap in r²SCAN+U may be too narrow, but a U on Mo or W can also open a gap in a crystal that is really a metal.", "r²SCAN+U can choose the wrong magnetic order, or give one to a crystal that really has none.", "A U can give moments to a compound with one d electron that really has none, as it does the metal SrVO₃, and VO₂, whose ions really pair."], "values": {"curie_temperature_K": 4.8, "mean_field_temperature_K": 18, "curie_weiss_temperature_K": -19, "model_keeps_the_order": true, "magnon_bandwidth_meV": 8.6, "mean_spins_with_what_they_induce_μB": {"Mo1": 1.0, "Mo2": 1.0}, "chief_couplings": [{"pair": "Mo1–Mo1", "distance_Å": 4.7, "neighbours": 2, "spins": "parallel", "J_meV": 0.19}, {"pair": "Mo1–Mo1", "distance_Å": 5.52, "neighbours": 2, "spins": "parallel", "J_meV": 0.14}, {"pair": "Mo1–Mo1", "distance_Å": 6.39, "neighbours": 2, "spins": "parallel", "J_meV": -0.31}, {"pair": "Mo1–Mo2", "distance_Å": 4.85, "neighbours": 1, "spins": "opposed", "J_meV": -2.77}, {"pair": "Mo1–Mo2", "distance_Å": 4.92, "neighbours": 1, "spins": "opposed", "J_meV": -2.16}, {"pair": "Mo1–Mo2", "distance_Å": 5.42, "neighbours": 1, "spins": "opposed", "J_meV": 0.03}, {"pair": "Mo1–Mo2", "distance_Å": 6.24, "neighbours": 1, "spins": "opposed", "J_meV": 0.05}, {"pair": "Mo1–Mo2", "distance_Å": 7.36, "neighbours": 1, "spins": "opposed", "J_meV": 0.02}, {"pair": "Mo2–Mo2", "distance_Å": 5.3, "neighbours": 1, "spins": "parallel", "J_meV": 0.18}, {"pair": "Mo2–Mo2", "distance_Å": 5.43, "neighbours": 1, "spins": "parallel", "J_meV": 0.03}, {"pair": "Mo2–Mo2", "distance_Å": 6.39, "neighbours": 2, "spins": "parallel", "J_meV": -0.22}]}, "structure": {"cell": {"a": 6.389, "b": 22.419, "c": 8.621, "beta": 126.12}, "sites": [["Na", "4e", 0.0281, 0.1332, 0.207], ["Mo", "4e", 0.252, 0.7082, 0.0375], ["Mo", "4e", 0.4447, 0.0641, 0.7195], ["P", "4e", 0.0208, 0.099, 0.8008], ["P", "4e", 0.3605, 0.2035, 0.5878], ["P", "4e", 0.4677, 0.5823, 0.3455], ["O", "4e", 0.0553, 0.6602, 0.7897], ["O", "4e", 0.0644, 0.2068, 0.4573], ["O", "4e", 0.1319, 0.0581, 0.7256], ["O", "4e", 0.1891, 0.5667, 0.7014], ["O", "4e", 0.1805, 0.7236, 0.4418], ["O", "4e", 0.2439, 0.1113, 0.0238], ["O", "4e", 0.2745, 0.0633, 0.48], ["O", "4e", 0.3107, 0.6243, 0.1789], ["O", "4e", 0.3684, 0.5772, 0.4669], ["O", "4e", 0.4269, 0.1884, 0.4456], ["O", "4e", 0.4532, 0.1539, 0.7379], ["O", "4e", 0.4921, 0.0228, 0.2181], ["O", "4e", 0.4914, 0.238, 0.1889]], "relaxed_in": "r²SCAN+U (U = 2.7 eV on Mo)", "starting_structure": "a measured one from the Crystallography Open Database"}, "ground_state": {"method": "r²SCAN+U", "program": "dft", "energy_above_hull_meV_per_atom": 0, "magnetic_order": "ferrimagnetic"}, "notes_on_the_results": {"notes": ["They are fitted to E = −Σ J e·e over pairs of unit vectors, so a positive J favours parallel spins. There are 16 couplings, out to 7.4 Å, which take in those of longer bonds. Of the couplings, 5 are too small to tell from none, and taken as none. The fit misses the energies by 0.01 meV per spin, where those energies span 5.4 meV per spin.", "All of one atom's couplings add up to: Mo1 +4.86, Mo2 +4.59 meV. In such a sum each counts as positive where it favours this order. In the model, parallel spins lie 4.8 meV per spin above this order, with the structure held.", "In the model this order is stable against every small turn, so no spiral, canting or other order lies lower.", "The magnons are from linear spin-wave theory without anisotropy, and long waves travel at 3.7 km/s in the fastest direction and 0.60 in the slowest.", "The remaining notes are on the crystal's structure and ground state.", "Its opposed Mo moments are equal, as in an antiferromagnet, and it counts as ferrimagnetic only because no symmetry relates their sites."]}, "run_times": {"this_property": ["r²SCAN+U single point, 24 runs (spin-polarised): from 21 s (76 atoms, 12 k-points) to 5.7 min (152 atoms, 8 k-points) on 16 vCPUs, summing to 26 min.", "UppASD, classical Heisenberg Monte Carlo temperature scan with the model's ground state and spin waves (8 spins and 40 couplings per cell, supercells of some thousands of spins): 21 s on 16 vCPUs (Intel Xeon).", "Together these used 7.1 vCPU-hours."]}}